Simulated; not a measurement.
{"formula": "Ca3N2", "space_group": "R-3c", "property": "point defect", "of": {"defect": "La on Ca's site"}, "method": {"name": "r²SCAN supercell at one k-point, searched from several starting structures in PBEsol, corrected for its size, and set against HSE06's band edges", "program": "VASP 6.6.1, with our DFT code for the band edges and the permittivity, and pydefect 0.10.1 for the correction"}, "notes": ["Charges from +1 to −1 were calculated, in a supercell of 60 atoms whose images lie 10.9 Å apart. There, at one mean-value k-point, away from Γ, VASP relaxed ten defect structures with PBEsol, and then, with r²SCAN, the best at each charge that the defect held. A relaxation stops, often at its first step in the second functional, once it is predicted to gain under 4 meV more in the first or 8 meV in the second, and that gain is counted. One that runs out of steps may have up to 50 meV left. The size correction (after Kumagai and Oba) uses a static permittivity of 13 to 20 by axis.", "Only the nearest neighbours are listed, so longer bonds may be left out.", "The remaining notes are on the crystal's structure and ground state.", "A real form can lie above another if it is made at high pressure or temperature. DFT can also misrank two forms, as r²SCAN puts rutile above anatase, and hcp Co above bcc.", "The gap in r²SCAN is typically 20 to 30% too narrow, by our tests."], "caution": "Some of these results are doubtful; see the notes after them.", "structure": {"cell": {"a": 6.162, "c": 16.507}, "sites": [["Ca", "18e", 0.2991, 0, 0.25], ["N", "12c", 0, 0, 0.1461]], "relaxed_in": "r²SCAN", "starting_structure": "a calculated one from the Materials Project"}, "values": {"host_band_gap_eV": 1.72, "stable_charges": [1, 0], "further_charges_may_be_stable": true, "transition_levels": [{"charges": "+1/0", "above_valence_band_eV": 1.7, "below_conduction_band_eV": 0.02, "kind": "shallow donor"}], "formation_energy_with_fermi_level_at_valence_band_top_eV": {"+1": -1.15, "0": 0.54}, "formation_energy_with_fermi_level_in_mid_gap_eV": -0.3, "growth_for_these_energies": {"favours_the_defect": "most", "chemical_potentials_from_elements_at_0_K_eV": {"La": -1.78, "Ca": -0.7}, "in_equilibrium_with": ["solid Ca₂N from the Materials Project", "solid LaN from our own calculations"]}}, "ground_state": {"method": "r²SCAN", "program": "our DFT code", "energy_above_hull_meV_per_atom": 17, "magnetic_order": "none"}, "notes_on_the_results": {"notes": ["Aligned by the mean electrostatic potential, HSE06's valence-band top lies 0.50 eV below r²SCAN's, and its conduction-band bottom 0.01 eV above r²SCAN's, whose gap is 1.21 eV with the supercell's settings. Unless it is said below, a deep level stays put while those edges move, so its depth changes by that edge's shift.", "The level (+1/0) is shallow: no deeper state of its electron was found by a search that began in PBEsol, and a hydrogen-like model with a calculated band mass of 0.3 free-electron masses binds it by roughly 0.018 eV.", "At a charge of +1, it has 4 N at 2.41 to 2.47 Å, where Ca had 4 N at 2.40 to 2.52 Å.", "Where La has a partly filled d or f shell, its levels are less sure, since r²SCAN misplaces such a shell. At a charge of −1 the extra electrons spread widely from each of the search's usual starting structures that settled in PBEsol, whose conduction band lies too low. So four distorted starting structures were relaxed again at a k-point where that band lies 0.52 eV higher. None gave a settled structure with those electrons localised in the gap. A DX centre isn't ruled out.", "N₂ is taken as no richer than at 1000 K and 1 bar, and all else is at 0 K. With the Fermi level less than 1.15 eV above the valence-band top its energy is below zero, so it would form until it had pushed the Fermi level back.", "The remaining notes are on the crystal's structure and ground state.", "The crystal lies 17 meV per atom above another structure of this formula, one from the Materials Project in space group Ia-3."], "on_the_method": {"known_error": "Twenty donors' levels were 0.15 eV from measured ones on average, but the seven deeper than 0.1 eV were 0.4 off and the worst 1.4; formation energies were 0.5 eV off for Schottky and Frenkel pairs, nearly all in halides, and a like calculation of neutral oxygen vacancies was 0.8 eV off."}}, "run_times": {"this_property": ["Our DFT code, r²SCAN single point (10 atoms, 4×4×4 k-mesh): 5 s on 4 vCPUs (Intel Xeon 6975P-C).", "Our DFT code, HSE06 single point with band energies (10 atoms, 108 k-points, bands at 1 k-point): 48 s on 16 vCPUs (Intel Xeon).", "Our DFT code, r²SCAN single point with band energies (10 atoms, 100 k-points, bands at 4 k-points): 6 s on 4 vCPUs (Intel Xeon).", "Our DFT code, r²SCAN DFPT Γ-point phonons, permittivity and Born charges with their ground state (10 atoms, 5×5×5 k-mesh, further k-points of its own for the field's response): 27 s on 16 vCPUs (AMD EPYC).", "pydefect, finite-size charge corrections, 9 runs: 2 to 4 s each on 4 vCPUs, summing to 26 s.", "Its runs, timed or not, include those on the perfect crystal, and any on an element, but not those behind its hull of competing phases."]}}